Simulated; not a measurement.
{"formula": "SrCoRuO5", "space_group": "C2/c", "property": "dielectric response", "method": {"name": "r²SCAN+U (U = 2.3 eV on Co) finite displacements for the vibrations and the Born charges, by forces and Berry phases, and HSE06 perturbation theory for the electronic permittivity, at 0 K, in its magnetic order", "program": "dft", "known_error": "In our tests of this method on magnetic insulators in which HSE06 gave a value, most of them with a U, the electronic permittivity was typically 5% from the measured one (12 crystals, whose mean errors reached 10%), and the static one typically 7% (15, many measured at room temperature, whose mean errors reached 21%), but no tested crystal had a moment on a 4d or 5d metal."}, "notes": ["Perturbation theory here doesn't take r²SCAN with spin, so the electronic permittivity is HSE06's, on the same structure.", "The indices and the reflectance, at normal incidence, hold well below the gap and above the vibrations, and the polarisability is by Clausius and Mossotti's relation. A single permittivity is a mean over directions, and the single index and the reflectance follow from the mean electronic permittivity. The principal indices are listed lowest first, and the birefringence is their spread.", "Tensors have x along a and y in the plane of a and b, and a Born tensor is that of the atom at its site's listed position, with a row for each direction of the field. An element's sites are numbered in the structure's order.", "The listed frequencies are harmonic, at Γ and transverse, with each degenerate set given once. Stability away from Γ wasn't calculated.", "The remaining notes are on the crystal's structure and ground state.", "r²SCAN+U can choose the wrong magnetic order, or give one to a crystal that really has none."], "caution": "Some of these results are doubtful; see the notes after them.", "structure": {"cell": {"a": 6.588, "b": 9.244, "c": 7.278, "beta": 111.84}, "sites": [["Sr", "4e", 0, 0.3326, 0.25], ["Co", "4e", 0, 0.6835, 0.25], ["Ru", "4a", 0, 0, 0], ["O", "4e", 0, 0.0677, 0.25], ["O", "8f", 0.094, 0.1935, 0.598], ["O", "8f", 0.1954, 0.4408, 0.9267]], "relaxed_in": "r²SCAN+U (U = 2.3 eV on Co)", "starting_structure": "a calculated one from the Alexandria database"}, "values": {"static_permittivity": 37.0, "electronic_permittivity": 7.03, "ionic_permittivity": 30.0, "refractive_index": 2.65, "principal_refractive_indices": [2.556, 2.679, 2.719], "birefringence": 0.163, "reflectance_below_the_gap": 0.205, "electronic_polarisability_Å3_per_formula_unit": 16.4, "static_permittivity_tensor": [[51.9, 0, -2.3], [0, 19.0, 0], [-2.3, 0, 40.0]], "electronic_permittivity_tensor": [[6.63, 0, 0.28], [0, 7.18, 0], [0.28, 0, 7.29]], "born_charges_e": [{"site": "Sr", "mean": 2.58, "tensor": [[2.81, 0, 0.11], [0, 2.78, 0], [0.22, 0, 2.16]]}, {"site": "Co", "mean": 4.3, "tensor": [[4.52, 0, 1.56], [0, 4.88, 0], [0.16, 0, 3.5]]}, {"site": "Ru", "mean": 8.05, "tensor": [[7.54, 0.74, -1.52], [1.59, 6.57, -0.5], [0.08, 1.46, 10.04]]}, {"site": "O1", "mean": -3.3, "tensor": [[-1.89, 0, 2.17], [0, -1.46, 0], [2.17, 0, -6.55]]}, {"site": "O2", "mean": -2.74, "tensor": [[-2.2, 0.62, 0.5], [0.11, -3.78, -1.31], [-0.01, -1.32, -2.24]]}, {"site": "O3", "mean": -3.08, "tensor": [[-4.3, -1.65, -1.67], [-1.63, -2.61, -1.04], [-1.31, -0.83, -2.34]]}], "infrared_active_frequencies_cm-1": [60, 108, 152, 166, 176, 196, 215, 254, 273, 281, 304, 310, 312, 370, 379, 396, 412, 451, 492, 512, 523, 564, 637, 701], "permittivity_that_each_adds": [5.85, 3.69, 0.04, 0.58, 5.29, 0.21, 0.88, 0.96, 0.03, 0.02, 4.02, 0.38, 0.64, 0.59, 0.24, 2.29, 0.0, 0.24, 0.48, 0.51, 1.75, 1.07, 0.19, 0.02], "other_optical_frequencies_cm-1": [47, 73, 128, 140, 198, 214, 222, 253, 262, 323, 348, 380, 398, 429, 451, 496, 554, 623, 632, 717, 794], "highest_polar_longitudinal_frequency_cm-1": 784}, "ground_state": {"method": "r²SCAN+U", "program": "dft", "energy_above_hull_meV_per_atom": 37, "magnetic_order": "ferrimagnetic"}, "notes_on_the_results": {"notes": ["Of the 30.0 that the ions add to the mean permittivity, 5.85 comes from the vibration at 60 cm⁻¹ (kinetic energy 65% Sr, 19% Ru and 12% O), 5.29 from that at 176 cm⁻¹ (41% O, 30% Co and 27% Ru) and 4.02 from that at 304 cm⁻¹ (64% O, 21% Ru and 11% Co). The polar vibrations' mean frequency, weighted by what each adds and taken over inverse squares, is 115 cm⁻¹.", "The lowest optical vibration's kinetic energy is 90% Sr, and the highest one's 97% O.", "Where the gap without exact exchange is narrow or closed, as it is here, HSE06's electronic permittivity can be far off.", "Whether it has a gap depends on its magnetic state, since it is a metal in at least one other that was tried.", "The structure's symmetry forbids piezoelectricity.", "For comparison, the crystal was relaxed again and calculated wholly in PBEsol, with a U of 3.32 eV on Co and 3.5 eV on Ru. Its volume there is 1.0% smaller. Its gap on the k-mesh is then 0.35 eV. That gives a mean electronic permittivity of 10.41 and a static one of 32.8, with the lowest vibration at 42 cm⁻¹. That relaxation, and any run in PBEsol with phonons or Berry phases, count in this record's times, but not in its values.", "The remaining notes are on the crystal's structure and ground state.", "The crystal has moments on Ru, which has no U, and in our tests on such compounds the gap in r²SCAN+U was typically a third of HSE06's.", "The ground state leaves out spin–orbit coupling, which is strong on Ru, and can change or remove the moments, and with them the order and any gap."]}, "run_times": {"this_property": ["r²SCAN+U finite-difference Γ-point phonons with their ground state (16 atoms, 120 k-points, spin-polarised): 4.4 min on 16 vCPUs (AMD EPYC).", "r²SCAN+U single point with Berry-phase polarisation, 28 runs (16 atoms, 245 k-points, spin-polarised): 17 s to 1.7 min each on 16 vCPUs, summing to 23 min.", "HSE06 single point (16 atoms, 45 k-points, spin-polarised): 2.2 min on 16 vCPUs (AMD EPYC).", "HSE06 DFPT permittivity and Born charges with their ground state (16 atoms, 45 k-points, further k-points of its own for the field's response, spin-polarised): 6.0 min on 32 vCPUs (AMD EPYC).", "PBEsol+U single point, 12 runs (16 atoms, spin-polarised): from 9 s (24 k-points, light settings) to 31 s (48 k-points) on 4 vCPUs (Intel Xeon), summing to 3.1 min.", "PBEsol+U single point, 2 runs (16 atoms, 192 k-points, spin-polarised): 8 to 12 s each on 16 vCPUs.", "PBEsol+U search for the lowest filling of the orbitals, 2 runs (16 atoms, 18 k-points, spin-polarised, light settings): 12 to 46 s each on 4 vCPUs (Intel Xeon).", "PBEsol+U relaxation (16 atoms, 100 k-points, spin-polarised, 5 steps): 16 s on 16 vCPUs (Intel Xeon).", "PBEsol+U single point with band energies, 2 runs (16 atoms, 192 k-points, spin-polarised): 20 s (bands at 36 k-points) and 28 s (bands at 174 k-points) on 16 vCPUs (Intel Xeon).", "PBEsol+U DFPT Γ-point phonons, permittivity and Born charges with their ground state (16 atoms, 192 k-points, further k-points of its own for the field's response, spin-polarised): 5.2 min on 16 vCPUs (Intel Xeon).", "Together these used 13 vCPU-hours."]}}